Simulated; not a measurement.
{"formula": "V4Ru3Pt2", "space_group": "C2/m", "property": "relaxed structure and formation energy", "method": {"name": "r²SCAN", "program": "dft", "known_error": "On magnetic metals in our tests, it missed measured formation enthalpies by 0.08 eV per atom and volumes by 2% on average. Its competing phases and elements may have used any of our builds. Put on one zero, their energies agreed within 0.13 meV per atom in nine of ten, but about one magnetic run in fifty ended in another state."}, "notes": ["A learned potential took the relaxation's first steps, and DFT finished it. No distortion of lower symmetry was looked for, except any that an order of spins or orbitals brings, so the crystal may be unstable against one.", "The values with spin–orbit coupling rest on a further run, with no atom moved and the spins started along c. All the others leave it out.", "The hull is built from a list of measured and predicted phases of these elements, in the same method. Most of those were relaxed by a learned potential and then loosely by DFT, which in a few left the potential's cell as it was.", "In our tests the cohesive energies of 22 transition metals missed by 0.4 eV per atom on average, and a compound carries its elements' errors in proportion.", "The states at the Fermi level are averaged over about 0.1 eV.", "A label such as V1 counts that element's sites, in the structure's order.", "The formation energy is relative to bcc V, hcp Ru and fcc Pt.", "Our list of phases has no other structure of this formula, so none was compared.", "r²SCAN can give a metal moments that are too large, or that the real one lacks, and can choose the wrong order."], "structure": {"cell": {"a": 8.358, "b": 3.876, "c": 7.946, "beta": 104.4}, "sites": [["V", "4i", 0.0105, 0, 0.3443], ["V", "4i", 0.3385, 0, 0.1127], ["Ru", "2a", 0, 0, 0], ["Ru", "4i", 0.3367, 0, 0.4348], ["Pt", "4i", 0.3326, 0, 0.7794]], "relaxed_in": "r²SCAN", "before_relaxation": {"source": "a calculated one from the Alexandria database", "space_group": "C2/m", "cell": {"a": 8.519, "b": 3.822, "c": 8.1, "beta": 106.45}, "sites": [["V", "4i", 0.0062, 0, 0.3347], ["V", "4i", 0.3363, 0, 0.1075], ["Ru", "2a", 0, 0, 0], ["Ru", "4i", 0.3388, 0, 0.4434], ["Pt", "4i", 0.3308, 0, 0.7767]]}}, "values": {"formation_energy_eV_per_atom": -0.33, "energy_above_hull_meV_per_atom": 137, "cohesive_energy_eV_per_atom": 5.77, "band_gap_eV": 0.0, "states_at_fermi_level_per_eV_per_atom": 0.74, "unenhanced_sommerfeld_coefficient_mJ_per_K2_per_mol_of_atoms": 1.75, "density_g_per_cm3": 11.95, "volume_Å3_per_atom": 13.85, "magnetic_order": "ferromagnetic", "kind_of_order_is_decided_in_this_method": true, "net_moment_μB_per_formula_unit": 2.19, "formation_energy_with_spin_orbit_eV_per_atom": -0.331, "band_gap_with_spin_orbit_eV": 0.0, "states_at_fermi_level_with_spin_orbit_per_eV_per_atom": 0.75, "dimensions_of_bonding": 3, "is_polar": false, "nearest_neighbours_Å": {"V–V": 2.52, "V–Ru": 2.56, "V–Pt": 2.64}, "neighbours": {"V1": "3 V (1 at 2.52 and 2 at 2.81 Å), 6 Ru (2 at 2.63, 1 at 2.64 and 3 at 2.71 Å) and 3 Pt (2 at 2.66 and 1 at 2.79 Å) [cuboctahedron]", "V2": "4 Ru (1 at 2.56, 2 at 2.64 and 1 at 2.75 Å), 4 Pt (1 at 2.64 and 3 at 2.67 Å) and 4 V (2 at 2.80 and 2 at 2.81 Å) [cuboctahedron]", "Ru1": "8 V (4 at 2.64, 2 at 2.71 and 2 at 2.75 Å) and 4 Pt at 2.75 Å [cuboctahedron]", "Ru2": "6 V at 2.56 to 2.71 Å, 3 Ru (1 at 2.67 and 2 at 2.77 Å) and 3 Pt (2 at 2.73 and 1 at 2.75 Å) [cuboctahedron]", "Pt": "7 V at 2.64 to 2.79 Å and 5 Ru (2 at 2.73 and 3 at 2.75 Å) [cuboctahedron]"}, "shortest_distances_of_other_pairs_Å": {"Pt–Pt": 3.88}, "lowest_mixture_of_other_formulas": [{"formula": "V3Ru5", "space_group": "Pbam", "share_of_atoms": 0.5, "formation_energy_eV_per_atom": -0.29, "structure_is_by_analogy": true}, {"formula": "VPt", "space_group": "Pmma", "share_of_atoms": 0.444, "formation_energy_eV_per_atom": -0.678, "structure_is_from": "the Materials Project"}, {"formula": "V5Ru3", "space_group": "Cmmm", "share_of_atoms": 0.056, "formation_energy_eV_per_atom": -0.367, "structure_is_from": "Alexandria"}], "energy_above_that_mixture_meV_per_atom": 137}, "run_times": {"relaxation_and_ground_state": ["The learned potential PET-OMat, first guess at the structure, which DFT may not use (9 atoms): 7 s on 4 vCPUs (Intel Xeon).", "r²SCAN single point, 3 runs (9 atoms): from 21 s (72 k-points, spin-polarised) to 25 s (384 k-points, light settings) on 4 vCPUs (Intel Xeon), summing to 70 s.", "r²SCAN single point, 51 runs: from 5 s (9 atoms, 384 k-points, spin-polarised, light settings) to 3.0 min (36 atoms, 240 k-points, spin-polarised) on 16 vCPUs, summing to 30 min.", "r²SCAN relaxation, 18 runs: from 15 s (9 atoms, 300 k-points, spin-polarised, 6 steps) to 4.7 min (36 atoms, 240 k-points, spin-polarised, 4 steps) on 16 vCPUs, summing to 29 min.", "r²SCAN single point with band energies (9 atoms, 960 k-points, bands at 432 k-points, spin-polarised): 22 s on 16 vCPUs (AMD EPYC).", "r²SCAN single point with density of states (9 atoms, 192 k-points, 1,536-point k-mesh for the density of states, spin-polarised): 9 s on 16 vCPUs (AMD EPYC).", "r²SCAN+SOC single point with density of states (9 atoms, 192 k-points, 1,536-point k-mesh for the density of states): 41 s on 16 vCPUs (AMD EPYC).", "Together these used 16 vCPU-hours."]}}